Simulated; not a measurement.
{"formula": "Nd2BiO2", "space_group": "I4/mmm", "property": "relaxed structure and formation energy", "method": {"name": "r²SCAN", "program": "our DFT code", "known_error": "On compounds of trivalent lanthanides with 4f in the core in our tests, it missed measured volumes by 1.5% and five formation enthalpies by 0.1 eV per atom on average. Its competing phases and elements may have used any of our builds. Put on one zero, their energies agreed within 0.13 meV per atom in nine of ten, but about one magnetic run in fifty ended in another state."}, "notes": ["A learned potential took the relaxation's first steps, and DFT finished it. No distortion of lower symmetry was looked for, except any that an order of spins or orbitals brings, so the crystal may be unstable against one.", "The values with spin–orbit coupling rest on a further run, with no atom moved. All the others leave it out. The coupling's change in the states at the Fermi level is from a coarse mesh of k-points, which in our tests left it up to 0.06 per eV per atom off.", "The hull is built from a list of measured and predicted phases of these elements, in the same method. Most of those were relaxed by a learned potential and then loosely by DFT, which in a few left the potential's cell as it was.", "The states at the Fermi level are averaged over about 0.1 eV.", "The formation energy is relative to double hcp Nd, rhombohedral Bi and O₂ molecules.", "Our list of phases has no other structure of this formula, so none was compared.", "The relaxed crystal is itself among the listed phases, one from the Materials Project.", "Nd is calculated as trivalent, with its 4f electrons held in the core, so their moment and levels are left out. Its PAW file is pslibrary's, regenerated with an added f projector that was set by agreement with VASP.", "Holding 4f in the core leaves false steps in formation energy from one lanthanide to the next. In our tests against measurement, and relative to La₂O₃, the sesquioxides in plain r²SCAN are bound too weakly by 0.4 eV for each Pr, 0.25 for Nd and 0.1 for Sm, and too strongly by up to 0.1 for Tb to Er and 0.2 for Tm. Gd's and Lu's, with 4f in the valence, are 0.15 and 0.2 too weak on that scale. The steps are smaller in alloys. The energy above the hull mostly cancels these steps. A frozen 4f shell overstates the lanthanides' contraction.", "Its values with spin–orbit coupling are our DFT code's without it, plus the changes that VASP finds in r²SCAN, since our DFT code can't add it with our PAW files that hold 4f electrons in the core."], "values": {"formation_energy_eV_per_atom": -2.822, "energy_above_hull_meV_per_atom": 0, "band_gap_eV": 0.0, "states_at_fermi_level_per_eV_per_atom": 0.14, "unenhanced_sommerfeld_coefficient_mJ_per_K2_per_mol_of_atoms": 0.33, "density_g_per_cm3": 7.83, "volume_Å3_per_atom": 22.46, "magnetic_order_without_4f_moments": "none", "formation_energy_with_spin_orbit_eV_per_atom": -2.818, "band_gap_with_spin_orbit_eV": 0.0, "states_at_fermi_level_with_spin_orbit_per_eV_per_atom": 0.16, "dimensions_of_bonding": 3, "is_polar": false, "nearest_neighbours_Å": {"Nd–O": 2.33, "Nd–Bi": 3.66}, "neighbours": {"Nd": "4 O at 2.33 Å, 4 Bi at 3.66 Å and 4 Nd at 3.69 Å", "Bi": "8 Nd at 3.66 Å", "O": "4 Nd at 2.33 Å"}, "lowest_mixture_of_other_formulas": [{"formula": "Nd2O3", "space_group": "Ia-3", "share_of_atoms": 0.667, "formation_energy_eV_per_atom": -3.616, "structure_is_from": "the Materials Project"}, {"formula": "NdBi", "space_group": "Fm-3m", "share_of_atoms": 0.267, "formation_energy_eV_per_atom": -1.208, "structure_is_from": "the Materials Project"}, {"formula": "Bi", "share_of_atoms": 0.067}], "energy_above_that_mixture_meV_per_atom": -89}, "structure": {"cell": {"a": 4.01, "c": 13.971}, "sites": [["Nd", "4e", 0, 0, 0.3347], ["Bi", "2a", 0, 0, 0], ["O", "4d", 0, 0.5, 0.25]], "relaxed_in": "r²SCAN", "before_relaxation": {"source": "a calculated one from the Materials Project", "space_group": "I4/mmm", "cell": {"a": 4.008, "c": 13.959}, "sites": [["Nd", "4e", 0, 0, 0.3346], ["Bi", "2a", 0, 0, 0], ["O", "4d", 0, 0.5, 0.25]]}}, "notes_on_the_results": {"notes": ["Through its 4 O, Nd shares edges with 4 Nd, and corners with 4 Nd (Nd–O–Nd 119°). That count leaves out Bi.", "No lower state came from starting with parallel spins."]}, "run_times": {"relaxation_and_ground_state": ["The learned potential PET-OMat, first guess at the structure, which DFT may not use (5 atoms): 9 s on 4 vCPUs (Intel Xeon).", "Our DFT code, r²SCAN single point, 5 runs (5 atoms): from 5 s (288 k-points, light settings) to 11 s (800 k-points) on 4 vCPUs (AMD EPYC), summing to 36 s.", "Our DFT code, r²SCAN relaxation (5 atoms, 400 k-points, 5 steps): 10 s on 4 vCPUs (AMD EPYC).", "Our DFT code, r²SCAN single point with band energies (5 atoms, 400 k-points, bands at 184 k-points): 13 s on 4 vCPUs (AMD EPYC)."]}}